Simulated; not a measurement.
{"molecule": "Mo(CO)(NH3)", "what": "The cross section and rate for the ionisation of ammine(carbonyl)molybdenum by electrons, with its polarisability, in the gas", "formula": "CH3MoNO", "ligands": {"CO": "carbonyl", "NH3": "ammine"}, "about": "Each species is calculated as one molecule in vacuum, in its lowest form found. Molecules are chosen to fill series, and some have never been made.", "series": ["The ions of M(CO)(NH3), in the gas", "The ions of Mo(CO)L (L neutral), in the gas", "The ions of Mo(CO)ₙ(NH3), in the gas"], "method": {"structure": "The lowest form found of the neutral, a quintet, from starts that the learned potential OrbMol-v2 proposed. It was relaxed in ωB97X-D3(BJ), in PySCF.", "cross_section": "The binary-encounter-Bethe (BEB) model of Kim and Rudd (Phys. Rev. A 50, 3954), a formula with no fitted constant, on the binding and kinetic energies of Hartree–Fock orbitals from PySCF 2.15.1. Those are in def2-TZVP. The level with the largest share (86%) of the orbital that ωB97X-D3(BJ)'s ion lacks is moved to ωB97M-V's vertical ionisation energy, as is any that lies above that, and the others keep Hartree–Fock's energies, which are often too deep. The rates depend strongly on those levels, so they're rougher than the peak. It's the total over all the ions that a collision gives, but leaves out excitation followed by autoionisation. Orbitals of like energies are listed together. Atoms beyond Ne have that basis uncontracted, and SBKJC core potentials, after Huo and Kim (Chem. Phys. Lett. 319, 576). Ionisation from those cores is left out.", "on_G₀W₀'s_levels": "The same sum, on ωB97X-D3(BJ)'s orbitals in that basis, with their binding energies from PySCF's G₀W₀ (density-fitted, by analytic continuation), and with no level moved. Each estimates a band of the photoelectron spectrum, without spin–orbit coupling, though beyond about 20 eV a real band often breaks up into satellites. Levels that DFT puts deeper than 40 eV only keep DFT's energies, and are marked so. A level's make-up is Löwdin's, in the free atoms' orbitals. Each spin has levels of its own, which only roughly stand for the ion's multiplets.", "dipole_and_polarisability": "ωB97M-V without its VV10 term, in PySCF, with all electrons in x2c-TZVPPall and diffuse functions. The polarisability is the electronic part alone, from the dipole in small static fields."}, "checks_against_measurements": ["On 1 measured peak cross section of a transition metal's compound, BEB on Hartree–Fock's levels is off by 0.30 Å² (2.0%), but that is too few to judge. BEB on G₀W₀'s levels is off by 9.7%.", "The rates, and the cross sections away from the peak, aren't checked.", "On 23 measured first photoelectron bands of transition metals' compounds (mostly closed shells), G₀W₀ is off by a mean of 0.25 eV (2.6%) and at most 0.7 eV, which passes the limit of 5% that was set beforehand. Their deeper levels aren't checked.", "On 16 measured polarisabilities (of hydrides, halides, three metallocenes and OsO4), ωB97M-V is off by a mean of 0.31 Å³ (3.6%), which passes the limit of 6% that was set beforehand, as do its trends. It had no case like this one, so this counts as unchecked."], "vertical_ionisation_energy_eV": {"ωB97M-V": 5.59, "PBE0-D3(BJ)": 5.77, "r²SCAN-D4": 5.82, "B2GP-PLYP-D3(BJ)": 5.57, "CCSD(T)": 5.68}, "Hartree–Fock_orbitals_[binding_eV,kinetic_eV,electrons]": [[5.9, 41.4, 1, "moved to the ionisation energy"], [7.1, 24.2, 1], [9.2, 52.9, 1], [9.4, 51.4, 3], [13.5, 48.7, 3], [14.3, 50.4, 2], [15.6, 44.3, 2], [15.9, 54.2, 1], [18.6, 65.8, 1], [19.5, 36.0, 4], [19.5, 64.7, 1], [33.5, 49.3, 2], [37.4, 76.4, 2], [44.1, 51.1, 2], [45.2, 49.4, 1], [51.6, 49.0, 3], [76.5, 33.0, 1], [82.0, 32.2, 1], [305.8, 436.1, 2], [425.3, 601.9, 2], [558.7, 794.4, 2]], "BEB_cross_section_Å²": {"8 eV": 0.688, "10 eV": 1.55, "12 eV": 2.6, "15 eV": 4.0, "20 eV": 6.28, "30 eV": 9.52, "50 eV": 11.9, "70 eV": 12.5, "100 eV": 12.1, "200 eV": 9.69, "500 eV": 5.77, "1000 eV": 3.52}, "its_peak": {"eV": 72, "Å²": 12.5}, "BEB_rate_coefficient_for_Maxwellian_electrons_m³_per_s": {"kT = 2 eV": {"value": 1.9e-15, "with_the_methods'_highest_and_lowest_ionisation_energies": [1.7e-15, 1.9e-15]}, "kT = 3 eV": {"value": 7.8e-15, "with_the_methods'_highest_and_lowest_ionisation_energies": [7.3e-15, 7.8e-15]}, "kT = 5 eV": {"value": 3e-14, "with_the_methods'_highest_and_lowest_ionisation_energies": [2.9e-14, 3e-14]}, "kT = 10 eV": {"value": 1.1e-13, "with_the_methods'_highest_and_lowest_ionisation_energies": [1.1e-13, 1.1e-13]}}, "on_G₀W₀'s_levels": {"G₀W₀_levels_[binding_eV,kinetic_eV,electrons,make-up]": [[5.4, 45.2, 1, "58% Mo 4d, 22% C 2p"], [6.5, 26.4, 1, "51% Mo 5s, 45% Mo 4d"], [6.7, 49.5, 1, "85% Mo 4d"], [7.1, 49.0, 2, "98% Mo 4d"], [7.3, 50.1, 1, "84% Mo 4d"], [12.5, 49.7, 2, "39% N 2p, 20% C 2s"], [13.2, 51.8, 2, "66% O 2p, 30% C 2p"], [13.6, 52.5, 2, "66% O 2p, 29% C 2p"], [13.9, 45.2, 1, "49% N 2p"], [14.3, 45.9, 1, "44% N 2p"], [16.8, 66.4, 2, "48% O 2p, 22% C 2s"], [18.4, 36.8, 4, "66% N 2p, 31% H 1s"], [29.5, 50.1, 2, "60% N 2s, 35% H 1s"], [32.1, 77.6, 2, "59% O 2s"], [41.2, 50.2, 3, "99% Mo 4p", "DFT's"], [44.0, 49.6, 3, "99% Mo 4p", "DFT's"], [68.6, 33.1, 1, "98% Mo 4s", "DFT's"], [70.8, 32.9, 1, "98% Mo 4s", "DFT's"], [280.5, 435.4, 2, "99% C 1s", "DFT's"], [393.9, 601.4, 2, "100% N 1s", "DFT's"], [522.9, 793.7, 2, "100% O 1s", "DFT's"]], "BEB_cross_section_Å²": {"8 eV": 1.31, "10 eV": 2.97, "12 eV": 4.34, "15 eV": 6.24, "20 eV": 9.06, "30 eV": 12.6, "50 eV": 15.1, "70 eV": 15.5, "100 eV": 14.8, "200 eV": 11.6, "500 eV": 6.83, "1000 eV": 4.13}, "its_peak": {"eV": 66, "Å²": 15.5}, "BEB_rate_coefficient_for_Maxwellian_electrons_m³_per_s": {"kT = 2 eV": 3.3e-15, "kT = 3 eV": 1.3e-14, "kT = 5 eV": 4.6e-14, "kT = 10 eV": 1.5e-13}, "agreement": "Its first level, at 5.38 eV, is 4% below ωB97M-V's vertical ionisation energy. Its peak is 24% above that on Hartree–Fock's levels, and its rate at kT = 3 eV is 66% above theirs."}, "in_ωB97M-V": {"dipole_moment_D": 8.12, "mean_polarisability_Å³": 15.0}, "atoms_in_ωB97X-D3(BJ)_Å": "Mo 0.000 0.000 0.000; C 0.058 -0.696 -1.840; O 0.091 -1.106 -2.929; N -0.079 0.834 2.178; H 0.193 1.812 2.217; H 0.561 0.323 2.780; H -1.004 0.758 2.590", "run_times": ["ωB97X-D3(BJ) relaxations of a neutral species, with its vibrations, and its single points in four functionals and with spin–orbit coupling, and its ions at that structure, its Hartree–Fock orbitals and its dipole in small fields, in PySCF (7 atoms): 1,486 s on 4 vCPUs (Intel Xeon).", "ωB97X-D3(BJ) single points of a neutral and its cation, with the neutral's Hartree–Fock orbitals and G0W0 levels, in PySCF (7 atoms): 44 s on 4 vCPUs (Intel Xeon)."]}